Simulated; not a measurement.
{"series": "Ions by the loss of NMe2 from SnCl₃₋ₙ(NMe2)ₙ, in the gas", "what_changes": "the number of Cl ligands that NMe2 replaces, n", "about": "These values are gathered from the members' own records, and the series may have further members that aren't given here. A pair of members is compared in the methods that have both. The methods disagree on it if two put it in opposite orders, each by more than any stated margin, and it's otherwise too close to tell if one is within that margin. Signs are counted likewise. A percentage is null where the mean size is within the margin. Agreement between methods doesn't show that they're right.", "quantities": [{"quantity": "the threshold at 0 K of dissociative attachment, with the electron on what is lost, in eV", "methods_and_checks": ["A threshold is the least energy that an electron has to bring for the parts at rest, with no barrier or resonance calculated, and a negative one means that the step gives out energy. Single points in PySCF, in a triple-zeta basis with diffuse functions (quadruple zeta for CCSD(T)), on ωB97X-D3(BJ) structures, with a shared spin–orbit shift and, unless the value is vertical, zero-point energy. A member may never have been made. Each ion has the lowest form that any start reached. Other isomers weren't searched for, and may lie lower. Thresholds of attachment aren't checked against measurements."], "members": [{"member": "e⁻ + SnCl2(NMe2) → SnCl2 + NMe2⁻", "ωB97M-V": 0.56, "PBE0-D3(BJ)": 0.65, "r²SCAN-D4": 0.69, "B2GP-PLYP-D3(BJ)": 0.59, "CCSD(T)": 0.54}, {"member": "e⁻ + SnCl(NMe2)2 → SnCl(NMe2) + NMe2⁻", "ωB97M-V": 0.18, "PBE0-D3(BJ)": 0.3, "r²SCAN-D4": 0.34, "B2GP-PLYP-D3(BJ)": 0.19}, {"member": "e⁻ + Sn(NMe2)3 → Sn(NMe2)2 + NMe2⁻", "ωB97M-V": 0.31, "PBE0-D3(BJ)": 0.41, "r²SCAN-D4": 0.42, "B2GP-PLYP-D3(BJ)": 0.32}], "agreement": {"margin": 0.05, "all methods": {"on_each_member's_sign": {"agree": 3, "disagree": 0}, "on_each_pair's_order": {"agree": 3, "disagree": 0}}, "PBE0-D3(BJ) against ωB97M-V": {"on_each_member's_sign": {"agree": 3, "disagree": 0}, "on_each_pair's_order": {"agree": 3, "disagree": 0}, "mean_difference": 0.103, "mean_absolute_difference_as_percent_of_the_mean_size": 29.5, "mean_absolute_difference_in_changes_between_members_as_percent_of_their_mean_size": 7.9}, "r²SCAN-D4 against ωB97M-V": {"on_each_member's_sign": {"agree": 3, "disagree": 0}, "on_each_pair's_order": {"agree": 3, "disagree": 0}, "mean_difference": 0.133, "mean_absolute_difference_as_percent_of_the_mean_size": 38.1, "mean_absolute_difference_in_changes_between_members_as_percent_of_their_mean_size": 13.2}, "B2GP-PLYP-D3(BJ) against ωB97M-V": {"on_each_member's_sign": {"agree": 3, "disagree": 0}, "on_each_pair's_order": {"agree": 3, "disagree": 0}, "mean_difference": 0.0167, "mean_absolute_difference_as_percent_of_the_mean_size": 4.8, "mean_absolute_difference_in_changes_between_members_as_percent_of_their_mean_size": 5.3}}}, {"quantity": "the threshold at 0 K of dissociative ionisation, in eV", "methods_and_checks": ["A threshold is the least energy that an electron has to bring for the parts at rest, with no barrier or resonance calculated, and a negative one means that the step gives out energy. Single points in PySCF, in a triple-zeta basis with diffuse functions (quadruple zeta for CCSD(T)), on ωB97X-D3(BJ) structures, with a shared spin–orbit shift and, unless the value is vertical, zero-point energy. A member may never have been made. Each ion has the lowest form that any start reached. Other isomers weren't searched for, and may lie lower. The check that follows covers only the members that are marked as within it. On 16 measured thresholds of dissociative ionisation (of halomethanes, three hydrides and three carbonyls), ωB97M-V is off by a mean of 0.25 eV (2.1%), which passes the limit of 3% that was set beforehand, as do its trends."], "members": [{"member": "e⁻ + SnCl2(NMe2) → SnCl2⁺ + NMe2 + 2 e⁻", "ωB97M-V": 10.97, "PBE0-D3(BJ)": 10.9, "r²SCAN-D4": 10.91, "B2GP-PLYP-D3(BJ)": 11.03, "CCSD(T)": 11.06}, {"member": "e⁻ + SnCl(NMe2)2 → SnCl(NMe2)⁺ + NMe2 + 2 e⁻", "note": "SnCl(NMe2)⁺ keeps 1 imaginary mode, of up to 70i cm⁻¹, which pushing the atoms that way didn't remove.", "ωB97M-V": 8.5, "PBE0-D3(BJ)": 8.45, "r²SCAN-D4": 8.47, "B2GP-PLYP-D3(BJ)": 8.57}, {"member": "e⁻ + Sn(NMe2)3 → Sn(NMe2)2⁺ + NMe2 + 2 e⁻", "ωB97M-V": 7.9, "PBE0-D3(BJ)": 7.77, "r²SCAN-D4": 7.72, "B2GP-PLYP-D3(BJ)": 7.85}], "agreement": {"margin": 0.05, "all methods": {"on_each_member's_sign": {"agree": 3, "disagree": 0}, "on_each_pair's_order": {"agree": 3, "disagree": 0}}, "PBE0-D3(BJ) against ωB97M-V": {"on_each_member's_sign": {"agree": 3, "disagree": 0}, "on_each_pair's_order": {"agree": 3, "disagree": 0}, "mean_difference": -0.0833, "mean_absolute_difference_as_percent_of_the_mean_size": 0.9, "mean_absolute_difference_in_changes_between_members_as_percent_of_their_mean_size": 2.6}, "r²SCAN-D4 against ωB97M-V": {"on_each_member's_sign": {"agree": 3, "disagree": 0}, "on_each_pair's_order": {"agree": 3, "disagree": 0}, "mean_difference": -0.09, "mean_absolute_difference_as_percent_of_the_mean_size": 1.0, "mean_absolute_difference_in_changes_between_members_as_percent_of_their_mean_size": 4.9}, "B2GP-PLYP-D3(BJ) against ωB97M-V": {"on_each_member's_sign": {"agree": 3, "disagree": 0}, "on_each_pair's_order": {"agree": 3, "disagree": 0}, "mean_difference": 0.0267, "mean_absolute_difference_as_percent_of_the_mean_size": 0.7, "mean_absolute_difference_in_changes_between_members_as_percent_of_their_mean_size": 3.9}}}, {"quantity": "the threshold at 0 K of dissociative attachment, with the electron on what remains, in eV", "methods_and_checks": ["A threshold is the least energy that an electron has to bring for the parts at rest, with no barrier or resonance calculated, and a negative one means that the step gives out energy. Single points in PySCF, in a triple-zeta basis with diffuse functions (quadruple zeta for CCSD(T)), on ωB97X-D3(BJ) structures, with a shared spin–orbit shift and, unless the value is vertical, zero-point energy. A member may never have been made. Each ion has the lowest form that any start reached. Other isomers weren't searched for, and may lie lower. Thresholds of attachment aren't checked against measurements."], "members": [{"member": "e⁻ + SnCl2(NMe2) → SnCl2⁻ + NMe2", "ωB97M-V": -0.57, "PBE0-D3(BJ)": -0.56, "r²SCAN-D4": -0.56, "B2GP-PLYP-D3(BJ)": -0.5, "CCSD(T)": -0.53}, {"member": "e⁻ + SnCl(NMe2)2 → SnCl(NMe2)⁻ + NMe2", "ωB97M-V": -0.23, "PBE0-D3(BJ)": -0.18, "r²SCAN-D4": -0.16, "B2GP-PLYP-D3(BJ)": -0.13}, {"member": "e⁻ + Sn(NMe2)3 → Sn(NMe2)2⁻ + NMe2", "ωB97M-V": 0.32, "PBE0-D3(BJ)": 0.31, "r²SCAN-D4": 0.28, "B2GP-PLYP-D3(BJ)": 0.39}], "agreement": {"margin": 0.05, "all methods": {"on_each_member's_sign": {"agree": 3, "disagree": 0}, "on_each_pair's_order": {"agree": 3, "disagree": 0}}, "PBE0-D3(BJ) against ωB97M-V": {"on_each_member's_sign": {"agree": 3, "disagree": 0}, "on_each_pair's_order": {"agree": 3, "disagree": 0}, "mean_difference": 0.0167, "mean_absolute_difference_as_percent_of_the_mean_size": 6.2, "mean_absolute_difference_in_changes_between_members_as_percent_of_their_mean_size": 6.7}, "r²SCAN-D4 against ωB97M-V": {"on_each_member's_sign": {"agree": 3, "disagree": 0}, "on_each_pair's_order": {"agree": 3, "disagree": 0}, "mean_difference": 0.0133, "mean_absolute_difference_as_percent_of_the_mean_size": 10.7, "mean_absolute_difference_in_changes_between_members_as_percent_of_their_mean_size": 12.4}, "B2GP-PLYP-D3(BJ) against ωB97M-V": {"on_each_member's_sign": {"agree": 3, "disagree": 0}, "on_each_pair's_order": {"agree": 3, "disagree": 0}, "mean_difference": 0.08, "mean_absolute_difference_as_percent_of_the_mean_size": 21.4, "mean_absolute_difference_in_changes_between_members_as_percent_of_their_mean_size": 3.4}}}]}